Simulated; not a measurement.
{"formula": "Mg4Zn5", "space_group": "I4/mmm", "property": "relaxed structure and formation energy", "method": {"name": "r²SCAN", "program": "dft", "known_error": "On alloys and other crystals with few anions or none in our tests, it missed measured formation enthalpies by 0.05 eV per atom and volumes by 1.5% on average. Its competing phases and elements may have used any of our builds. Put on one zero, their energies agreed within 0.13 meV per atom in nine of ten, but about one magnetic run in fifty ended in another state."}, "notes": ["A learned potential took the relaxation's first steps, and DFT finished it. No distortion of lower symmetry was looked for, except any that an order of spins or orbitals brings, so the crystal may be unstable against one.", "The hull is built from a list of measured and predicted phases of these elements, in the same method. Most of those were relaxed by a learned potential and then loosely by DFT, which in a few left the potential's cell as it was.", "The states at the Fermi level are averaged over about 0.1 eV.", "A label such as Zn1 counts that element's sites, in the structure's order.", "The formation energy is relative to hcp Mg and hcp Zn.", "Our list of phases has no other structure of this formula, so none was compared."], "values": {"formation_energy_eV_per_atom": -0.026, "energy_above_hull_meV_per_atom": 112, "cohesive_energy_eV_per_atom": 1.6, "band_gap_eV": 0.0, "states_at_fermi_level_per_eV_per_atom": 0.29, "unenhanced_sommerfeld_coefficient_mJ_per_K2_per_mol_of_atoms": 0.68, "density_g_per_cm3": 4.53, "volume_Å3_per_atom": 17.26, "magnetic_order": "none", "dimensions_of_bonding": 3, "is_polar": false, "nearest_neighbours_Å": {"Zn–Zn": 2.72, "Mg–Zn": 2.73}, "neighbours": {"Mg": "7 Zn (1 at 2.73, 4 at 2.83 and 2 at 2.98 Å) and 5 Mg (4 at 3.07 and 1 at 3.21 Å) [cuboctahedron]", "Zn1": "4 Mg at 2.73 Å and 8 Zn at 2.82 Å [cuboctahedron]", "Zn2": "6 Zn (2 at 2.72, 2 at 2.82 and 2 at 3.08 Å) and 6 Mg (4 at 2.83 and 2 at 2.98 Å) [cuboctahedron]"}, "lowest_mixture_of_other_formulas": [{"formula": "MgZn2", "space_group": "P6_3/mmc", "share_of_atoms": 0.833, "formation_energy_eV_per_atom": -0.165, "structure_is_from": "the Materials Project"}, {"formula": "Mg", "share_of_atoms": 0.167}], "energy_above_that_mixture_meV_per_atom": 112}, "structure": {"cell": {"a": 8.658, "c": 4.144}, "sites": [["Mg", "8i", 0.3148, 0, 0], ["Zn", "2a", 0, 0, 0], ["Zn", "8h", 0.3432, 0.3432, 0]], "relaxed_in": "r²SCAN", "before_relaxation": {"source": "a calculated one from the Alexandria database", "space_group": "I4/mmm", "cell": {"a": 8.817, "c": 4.147}, "sites": [["Mg", "8i", 0.3163, 0, 0], ["Zn", "2a", 0, 0, 0], ["Zn", "8h", 0.3402, 0.3402, 0]]}}, "notes_on_the_results": {"notes": ["No lower state came from starting with parallel spins."]}, "run_times": {"relaxation_and_ground_state": ["The learned potential PET-MAD, first guess at the structure, which DFT may not use (9 atoms): 11 s on 4 vCPUs (Intel Xeon).", "r²SCAN single point, 5 runs (9 atoms): from 6 s (192 k-points, light settings) to 15 s (648 k-points) on 4 vCPUs, summing to 54 s.", "r²SCAN relaxation, 2 runs (9 atoms): 7 s (320 k-points, 5 steps) and 9 s (648 k-points, 4 steps) on 16 vCPUs (AMD EPYC).", "r²SCAN single point with band energies (9 atoms, 320 k-points, bands at 134 k-points): 7 s on 16 vCPUs (AMD EPYC).", "Together these used 10 vCPU-minutes."]}}